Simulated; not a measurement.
{"formula": "CuVF6", "space_group": "I4/mmm", "property": "altermagnetism and spin splitting", "method": {"name": "r²SCAN", "program": "dft", "known_error": "Its classing of a given order agreed with a second analysis for all 137 antiferromagnets in our tests, so it is as sure as the calculated order and structure."}, "notes": ["In the calculated order, spins are parallel out to 3.78 Å, and opposed in all of the Cu–V pairs at 4.05 Å and in none of the Cu–Cu pairs at 5.34 Å. The real crystal's pattern can be another.", "The remaining notes are on the crystal's structure and ground state.", "r²SCAN can choose the wrong magnetic order, or give one to a crystal that really has none."], "caution": "The crystal's structure or ground state is in some doubt; see the notes after the results.", "values": {"is_altermagnet": false, "largest_spin_moment_within_a_sphere_μB": 0.8}, "structure": {"cell": {"a": 5.342, "c": 8.092}, "sites": [["Cu", "2a", 0, 0, 0], ["V", "2b", 0, 0, 0.5], ["F", "4e", 0, 0, 0.2805], ["F", "8h", 0.2509, 0.2509, 0]], "relaxed_in": "r²SCAN", "starting_structure": "a calculated one from the Open Quantum Materials Database"}, "ground_state": {"method": "r²SCAN", "program": "dft", "energy_above_hull_meV_per_atom": 33, "magnetic_order": "antiferromagnetic"}, "notes_on_the_results": {"notes": ["It isn't an altermagnet, since a translation takes one spin's atoms to the other's, which makes the two spins' bands the same at every k-point. None of the orders that were searched is one.", "The remaining notes are on the crystal's structure and ground state.", "The crystal's relaxation began in space group Fm-3m with 8 atoms in the primitive cell, and didn't keep that symmetry.", "The crystal lies 33 meV per atom above another structure of this formula, one from OQMD in space group P-1.", "Without a U, the gap in r²SCAN of a compound with moments on an open d shell can be several times too narrow."]}}